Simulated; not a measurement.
{"formula": "Ti3O5(OH)2", "space_group": "C2/m", "property": "an insulator's quasiparticle gap, as photoemission measures it", "method": {"name": "G₀W₀, starting from the crystal as relaxed in r²SCAN+rVV10", "program": "dft", "settings": {"start": "r²SCAN"}, "as_run": ["G₀W₀ from r²SCAN, by the DFT code, on the structure that r²SCAN+rVV10 relaxed in the DFT code, with the screening's full dependence on frequency and without spin–orbit coupling or phonons."], "by_quantity": ["band gap, least direct gap: G₀W₀ from r²SCAN"], "in_general": "One step of many-body perturbation theory corrects a starting functional's band edges for screened exchange and correlation. Excitons, phonons and spin–orbit coupling, which usually lower absorption edges, are left out. Started from r²SCAN it averaged 0.1 eV above 24 simple solids' measured gaps, and started from HSE06 0.3, scattering by 0.2. Those tests extrapolated the basis, where this calculation takes the DFT code's correction for it, and their errors needn't hold where compact d or f levels form a band edge. The DFT code calculates the quasiparticle levels. Our own scripts extrapolate them in k-points, apply the DFT code's correction for the incomplete basis, interpolate the corrections onto the crystal's denser bands, and for heavy atoms may estimate spin–orbit coupling from its effect in r²SCAN."}, "notes": ["G₀W₀ from r²SCAN, by the DFT code, on the structure that r²SCAN+rVV10 relaxed in the DFT code, with the screening's full dependence on frequency and without spin–orbit coupling or phonons."], "caution": "Some of these results are doubtful; see the notes after them.", "structure": {"cell": {"a": 15.793, "b": 3.724, "c": 9.412, "beta": 98.29}, "sites": [["Ti", "4i", 0.1229, 0, 0.349], ["Ti", "4i", 0.1736, 0, 0.0172], ["Ti", "4i", 0.2286, 0, 0.7162], ["O", "4i", 0.0131, 0, 0.3581], ["O", "4i", 0.0779, 0, 0.1165], ["O", "4i", 0.133, 0, 0.8322], ["O", "4i", 0.1695, 0, 0.545], ["O", "4i", 0.2393, 0, 0.244], ["O", "4i", 0.2936, 0, 0.9545], ["O", "4i", 0.3467, 0, 0.6699], ["H", "4i", 0.0163, 0, 0.104], ["H", "4i", 0.044, 0, 0.6983]], "relaxed_in": "r²SCAN+rVV10", "starting_structure": "a calculated one from the Materials Project"}, "values": {"band_gap_by_G₀W₀_from_r²SCAN_in_eV": 5.03, "least_direct_gap_by_G₀W₀_from_r²SCAN_in_eV": 5.06, "excess_of_the_least_direct_gap_over_the_band_gap_by_G₀W₀_from_r²SCAN_in_eV": 0.04}, "notes_on_the_results": {"notes": ["Band gap by G₀W₀: 5.03 eV, indirect, from a point near k = (0.1, 0.17, 0.4) to the zone-boundary point k = (1, 0, −0.5). The least direct gap is 5.06 eV, at the zone-boundary point k = (0, 0, 0.5). Other k-points, in another valley or along a flat band, lie so near an edge in energy that whether the gap is direct is too close to tell. Taken at face value, the valence band is 0.03 eV lower at the zone-boundary point k = (0, 0, 0.5) than at a point near k = (0.1, 0.17, 0.4), and the conduction band is about as high at the zone-boundary point k = (1, 0, 0) as at the zone-boundary point k = (1, 0, −0.5). In r²SCAN+rVV10 the conduction-band bottom is at the zone-boundary point k = (1, 0, 0), where G₀W₀'s band is too near its own bottom to tell which is lower. Here k is in the reciprocal axes of the conventional cell.", "In r²SCAN without rVV10, G₀W₀'s two edge states lie 3.57 eV apart. With bare exact exchange in place of r²SCAN's exchange and correlation they would lie 16.2 eV apart, so screening takes back 11.2 eV. The quasiparticles' weights Z are 0.73 at the top and 0.74 at the bottom.", "Convergence: 24 k-points, with the screening and the empty bands cut off at 100 eV, give an unconverged 5.19 eV between the final edge states. Extrapolating the mesh, from 10 and 24 points, changes that by 0.00 eV. The DFT code's own correction for the incomplete basis, taken from two further runs on that finer mesh, one without it and one with it and with the program's own choice of bands and screening cutoff, changes those states' separation by −0.16 eV. An edge lies between the mesh's points, where the correction is interpolated. The numerical error is about ±0.25 eV, mostly from the basis. That error's share from the basis isn't measured for this crystal, but is taken as 40% of the correction, and at least 0.25 eV.", "The compact d levels of Ti converge very slowly with the basis in GW, so where they form a band edge, the gap rests on the DFT code's correction for that basis, and may be off by a few tenths of an eV. But its accuracy isn't established for Ti, where the error may be larger."], "on_the_method": {"caveats": ["The compact d levels of Ti converge very slowly with the basis in GW, so where they form a band edge, the gap rests on the DFT code's correction for that basis, and may be off by a few tenths of an eV. But its accuracy isn't established for Ti, where the error may be larger.", "An edge lies between the mesh's points, where the correction is interpolated. The numerical error is about ±0.25 eV, mostly from the basis. That error's share from the basis isn't measured for this crystal, but is taken as 40% of the correction, and at least 0.25 eV."], "uncertainty_of_the_calculation": {"band gap": "0.25 eV"}}}, "run_times": {"this_calculation": ["G₀W₀@r²SCAN quasiparticle energies with their ground state (24 atoms, 10 k-points, 702 bands, 100 eV screening cutoff): 47 s on 4 vCPUs (AMD EPYC).", "G₀W₀@r²SCAN quasiparticle energies with their ground state (24 atoms, 24 k-points, 702 bands, 100 eV screening cutoff): 34 s on 16 vCPUs (AMD EPYC).", "G₀W₀@r²SCAN quasiparticle energies without the basis correction, with their ground state (24 atoms, 24 k-points, 702 bands, 100 eV screening cutoff): 3.5 min on 16 vCPUs (Intel Xeon).", "G₀W₀@r²SCAN quasiparticle energies with the basis correction, with their ground state (24 atoms, 24 k-points, 491 bands, 100 eV screening cutoff): 33 s on 16 vCPUs (Intel Xeon).", "r²SCAN+rVV10 single point with band energies (24 atoms, 36 k-points, bands at 10 k-points): 5 s on 16 vCPUs (AMD EPYC).", "Together these used 79 vCPU-minutes."]}}